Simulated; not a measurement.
{"formula": "Mn5PdPt6", "space_group": "Immm", "property": "plasma frequency and Fermi velocity", "method": {"name": "r²SCAN", "program": "The DFT code and BoltzTraP2 26.3.1", "known_error": "In our tests on 28 metals, its plasma frequencies missed the measured ones by 13% in the median and were mostly too high, most of all in the magnets Fe and FeSn, at 1.7 and 2.6 times the measured."}, "notes": ["BoltzTraP2 interpolated the bands from 4896 irreducible k-points. The sums over the Fermi surface are at 300 K, without spin–orbit coupling. The plasma frequency is Drude's, unscreened. All electrons are taken to have one mean free path λ, which isn't calculated. Correlations that make electrons heavier are left out.", "These are the figures of the magnetic order that is given, and can change much with that order.", "The remaining notes are on the crystal's structure and ground state.", "r²SCAN can give a metal moments that are too large, or that the real one lacks, and can choose the wrong order.", "r²SCAN's large moments on Mn made several metals' volumes over 5% too large in our tests."], "structure": {"cell": {"a": 3.954, "b": 7.563, "c": 11.869}, "sites": [["Mn", "2a", 0, 0, 0], ["Mn", "4i", 0, 0, 0.3395], ["Mn", "4j", 0.5, 0, 0.1695], ["Pd", "2d", 0.5, 0, 0.5], ["Pt", "4h", 0, 0.261, 0.5], ["Pt", "8l", 0, 0.2436, 0.1682]], "relaxed_in": "r²SCAN", "starting_structure": "a calculated one from the Alexandria database"}, "values": {"plasma_frequency_eV": 3.09, "rms_fermi_velocity_1e5_m_per_s": 3.72, "resistivity_times_mean_free_path_1e-16_ohm_m2": 21.1, "lowest_plasma_frequency_eV": 2.59, "highest_plasma_frequency_eV": 3.79, "resistivity_times_mean_free_path_along_best_axis_1e-16_ohm_m2": 14.5, "resistivity_times_mean_free_path_along_worst_axis_1e-16_ohm_m2": 31.8}, "ground_state": {"method": "r²SCAN", "program": "dft", "energy_above_hull_meV_per_atom": 0, "magnetic_order": "antiferromagnetic"}, "notes_on_the_results": {"notes": ["The plasma frequency is 3.79 eV along a, 2.75 along b and 2.59 along c, with a root mean square of 3.09. On their own k-mesh, these sums have 0.39 states per eV and atom at the Fermi level.", "The resistivity times λ is 14.5 × 10⁻¹⁶ Ω m² along a, 23.8 along b and 31.8 along c, with a harmonic mean of 21.1."]}, "run_times": {"this_property": ["r²SCAN single point with band energies, 45 runs (24 atoms, 270 k-points, spin-polarised): from 72 s (bands at 120 k-points) to 5.5 min (bands at 245 k-points) on 16 vCPUs, summing to 2.3 h.", "BoltzTraP2, band interpolation and Boltzmann transport, 5 runs (24 atoms): from 4 s (22 bands, 48 irreducible k-points) to 23 s (24 bands, 1,782 irreducible k-points) on 4 vCPUs (AMD EPYC), summing to 45 s.", "BoltzTraP2, band interpolation and Boltzmann transport (24 atoms, 24 bands, 4,896 irreducible k-points): 93 s on 32 vCPUs (AMD EPYC).", "Together these used 37 vCPU-hours."]}}